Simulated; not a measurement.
{"formula": "Li3BN2", "space_group": "P2_1/c", "property": "point defect", "of": {"defect": "Co on Li's site", "site": ["Li", "4e", 0.2428, 0.2078, 0.3136]}, "method": {"name": "r²SCAN supercell at one k-point, searched from several starting structures in PBEsol, relaxed in VASP, given its energies by single points in our DFT code, corrected for its size, and set against HSE06's band edges", "program": "VASP 6.6.1 for the supercells' structures, with our DFT code for their energies, our DFT code for the band edges and the permittivity, and pydefect 0.10.1 for the correction", "known_error": "Twenty-nine levels of Ti to Cu, nearly all in tetrahedral semiconductors, were 0.2 eV from measured ones on average, but both in gaps of over 3.5 eV were 0.8 too high; formation energies were 0.5 eV off for Schottky and Frenkel pairs, nearly all in halides, and a like calculation of neutral oxygen vacancies was 0.8 eV off. All those tests but the oxygen vacancies' had VASP's energies for the supercells, and not our DFT code's. The cells weren't relaxed again in our DFT code, which would usually change the energies only slightly. A capture's relaxation and emission peak are more sensitive to that."}, "notes": ["Where Co has a partly filled d or f shell, its levels are less sure, since r²SCAN misplaces such a shell.", "The remaining notes are on the crystal's structure and ground state.", "The gap in r²SCAN is typically 20 to 30% too narrow, by our tests."], "caution": "Some of these results are doubtful; see the notes after them.", "structure": {"cell": {"a": 5.105, "b": 7.039, "c": 6.722, "beta": 112.85}, "sites": [["Li", "4e", 0.2428, 0.2078, 0.3136], ["Li", "4e", 0.2487, 0.5126, 0.1247], ["Li", "4e", 0.2503, 0.5167, 0.5012], ["B", "4e", 0.2851, 0.6803, 0.8239], ["N", "4e", 0.0652, 0.5618, 0.7813], ["N", "4e", 0.4938, 0.2032, 0.1338]], "relaxed_in": "r²SCAN", "starting_structure": "a calculated one from the Materials Project"}, "values": {"host_band_gap_eV": 4.7, "stable_charges": [2, 1, 0, -1, -2], "transition_levels": [{"charges": "+2/+1", "above_valence_band_eV": 0.35, "below_conduction_band_eV": 4.35}, {"charges": "+1/0", "above_valence_band_eV": 2.58, "below_conduction_band_eV": 2.12}, {"charges": "0/-1", "above_valence_band_eV": 3.35, "below_conduction_band_eV": 1.36}, {"charges": "-1/-2", "above_valence_band_eV": 4.04, "below_conduction_band_eV": 0.67}], "formation_energy_with_fermi_level_at_valence_band_top_eV": {"+2": -0.6, "+1": -0.25, "0": 2.33, "-1": 5.68, "-2": 9.71}, "formation_energy_with_fermi_level_in_mid_gap_eV": 2.1, "growth_for_these_energies": {"favours_the_defect": "most", "chemical_potentials_from_elements_at_0_K_eV": {"Co": 0.0, "Li": -0.66}, "in_equilibrium_with": ["elemental Co", "N₂ gas at 1000 K and 1 bar", "solid BN from the Materials Project"]}, "unpaired_electrons": {"+2": 4, "+1": 3, "0": 2, "-1": 1, "-2": 0}, "capture_of_a_carrier": {"charge_before": 0, "captures": "hole", "zero_phonon_line_eV": 2.58, "relaxation_energy_eV": 1.15, "mean_phonon_energy_meV": 68, "huang_rhys_factor": 16.8, "classical_barrier_to_nonradiative_capture_eV": 0.45, "emission_peak_if_radiative_eV": 1.43, "emission_width_at_300_K_eV": 0.71}}, "ground_state": {"method": "r²SCAN", "program": "our DFT code", "energy_above_hull_meV_per_atom": 0, "magnetic_order": "none"}, "notes_on_the_results": {"notes": ["Charges from +4 to −2 were calculated, in a supercell of 96 atoms whose images lie 9.7 Å apart. There, at one mean-value k-point, away from Γ, VASP relaxed 39 defect structures with PBEsol, and then, with r²SCAN, the best at each charge that the defect held. A relaxation stops, often at its first step in the second functional, once it is predicted to gain under 4 meV more in the first or 8 meV in the second, and that gain is counted. One that runs out of steps may have up to 50 meV left. The size correction (after Kumagai and Oba) uses a static permittivity of 7.7 to 11.2 by axis. Of three sites it is on the one that is lowest at a charge of +2, by 0.03 and 0.34 eV in PBEsol. Its other charges were started only there, and on another site its levels may differ.", "Aligned by the mean electrostatic potential, HSE06's valence-band top lies 0.57 eV below r²SCAN's, and its conduction-band bottom 0.12 eV above r²SCAN's, whose gap is 4.01 eV with the supercell's settings. Unless it is said below, a deep level stays put while those edges move, so its depth changes by that edge's shift.", "The formation energies and levels are from single points in our DFT code with r²SCAN, at the same k-point, on the structures that VASP relaxed: the perfect cell's and the defect's at charges of +4, +2, +1, 0, −1 and −2. The elements' energies are our DFT code's too, as the chemical potentials are. The structures, the spins, the orbitals that decide which states count and the relaxation that follows a capture are VASP's. So are r²SCAN's own gap and band edges above, and the energy by which the perfect crystal traps a carrier, which therefore compares only roughly with the energies here. Any other structure's energy is VASP's, plus the two codes' difference at the nearest of those charges.", "At a charge of +2, with four unpaired electrons and 76% of the atoms' spin on one Co, it has 4 N at 1.93 to 1.98 Å and 2 Li at 2.57 to 2.60 Å, where Li had 4 N at 2.08 to 2.17 Å and 2 Li at 2.50 Å. At a charge of +1, with three unpaired electrons and 89% of the atoms' spin on one Co, it has 4 N at 2.03 to 2.09 Å and 2 Li at 2.56 Å, where Li had 4 N at 2.08 to 2.17 Å and 2 Li at 2.50 Å. At a charge of 0, with two unpaired electrons and 94% of the atoms' spin on one Co, it has 3 N at 2.02 to 2.10 Å, 2 B at 2.34 to 2.46 Å and 2 Li at 2.67 Å, where Li had 4 N at 2.08 to 2.17 Å and 2 Li at 2.50 Å (of which 1 N is now 2.53 Å away), and lies 0.3 Å off the site. At a charge of −1, with one unpaired electron and 88% of the atoms' spin on one Co, it has 2 N at 1.93 to 1.95 Å, 2 B at 2.06 to 2.13 Å and 1 Li at 2.28 Å, where Li had 4 N at 2.08 to 2.17 Å and 2 Li at 2.50 Å (of which 2 Li are now 2.72 to 2.85 Å away and 2 N are now 2.79 to 2.84 Å away), and lies 0.8 Å off the site. At a charge of −2, it has 2 B at 1.90 to 1.95 Å, 2 N at 1.90 to 2.04 Å and 5 Li at 2.30 to 2.69 Å, where Li had 4 N at 2.08 to 2.17 Å and 3 Li at 2.50 to 2.64 Å (of which 2 N are now 2.92 to 3.14 Å away), and lies 1.1 Å off the site.", "At a charge of 0 the defect can capture a hole from the valence-band top, which frees 2.58 eV. The atoms then move, by 3.2 amu^½ Å in mass-weighted distance, and give 1.15 eV to phonons, so the emission peaks at 1.43 eV. Of that relaxation, 0.33 eV is the correction for the cell's size, mostly for the ions' polarisation beyond it. The motion and its forces are only those within the cell. By the forces that set off that motion, the phonons' mean energy is 68 meV, and so the Huang–Rhys factor is 17. That makes the band 0.66 eV wide at half its height in the cold, and 0.71 eV at 300 K. The two states' parabolas cross 0.45 eV up, which is the classical barrier to capture without light. Any error in HSE06's gap passes into these energies. Stiff modes rule the phonons' mean energy, so the Huang–Rhys factor is a lower bound. This isn't the light of a transition within Co's own d or f shells, which wasn't calculated. The hole is taken from its band's edge, though by this method it first traps itself in this crystal, by perhaps 0.26 eV, which would lower the zero-phonon line by as much. In our tests in GaN, this method's emission peaks were 0.15 to 0.9 eV too low.", "With the Fermi level at the valence-band top, the formation energy is 1.28 eV at a charge of +4. By these runs that charge is never stable, and in a larger cell the defect may not keep it.", "N₂ is taken as no richer than at 1000 K and 1 bar, and all else is at 0 K. With the Fermi level less than 0.30 eV above the valence-band top its energy is below zero, so it would form until it had pushed the Fermi level back.", "The level (+2/+1) lies inside r²SCAN's own valence band, and would leave the gap if it moved with that edge to HSE06's. By this method, the last hole at a charge of +2 is bound hardly more deeply, if at all, than one that traps itself in the perfect crystal, which gains perhaps 0.26 eV with its self-interaction avoided. So it may belong or pass to the host, and that charge may not be stable. Only the nearest neighbours are listed, so longer bonds may be left out. HSE06 often makes so wide a gap too narrow, by a few tenths of an eV or, in the widest, by over 2 eV, so levels may lie further from one edge or both than is given, and one just inside the true gap may be missed. The edges' error also passes into the formation energies of charged states, and of those with a shallow or localised carrier."]}, "run_times": {"this_property": ["Our DFT code, r²SCAN single point (24 atoms, 48 k-points): 10 s on 4 vCPUs (Intel Xeon).", "Our DFT code, HSE06 single point with band energies (24 atoms, 24 k-points, bands at 3 k-points): 40 s on 16 vCPUs (AMD EPYC).", "Our DFT code, r²SCAN single point with band energies (24 atoms, 90 k-points, bands at 4 k-points): 18 s on 4 vCPUs (AMD EPYC).", "Our DFT code, r²SCAN DFPT Γ-point phonons, permittivity and Born charges with their ground state (24 atoms, 48 k-points, further k-points of its own for the field's response): 36 s on 16 vCPUs (AMD EPYC).", "pydefect, finite-size charge corrections, 43 runs: 2 to 3 s each on 4 vCPUs, summing to 99 s.", "Our DFT code, r²SCAN single point, 7 runs (96 atoms, 1 k-point): from 19 s to 62 s (spin-polarised) on 4 vCPUs (Intel Xeon), summing to 4.6 min.", "Its runs, timed or not, include those on the perfect crystal, and any on an element, but not those behind its hull of competing phases."]}}